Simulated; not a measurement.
{"material": "amorphous SiO₂/largely crystalline HfO₂ with an oxide layer of 75% Al and 25% Zr", "family": "dipole layers between amorphous silica and largely crystalline hafnia", "design": {"dopant": "Al", "codopant": "Zr", "share": 25}, "added_cations_1e14_per_cm2": {"Al": 5.44, "Zr": 1.81}, "method": "Learned potentials made this structure. NEP89 quenched the two films, and PET-MAD relaxed them, and then, with every mass set to 25 u, melted the middle of the stack at 5000 K, held it at 3200 K for 4.5 ps, cooled it to 1400 K in 9 ps and then to 100 K, and relaxed it. r²SCAN at 500 eV (PAW, Γ point, dipole correction) then relaxed it for up to 12 steps, towards 0.12 eV/Å. Atoms tagged 0 stayed where the potentials put them, and those tagged 2 moved as one body. The undoped stacks' and crystalline oxides' values were calculated beforehand in the DFT code, with the same PAW files. A threshold shift is the vacuum step of a blank, which is the same stack with a layer of HfO₂, less this stack's.", "check_against_measurements": "This method missed its check: for six elements, differences between mean shifts were 0.32 V off, where 0.25 was allowed and predicting no change gives 0.44. That supports a large change's direction, and not its size. The other quantities are unchecked. Measured with Al alone, in other stacks: +40 mV for each 10¹⁴/cm² (Suarez-Segovia et al., IEEE Electron Device Letters), and +0.12 V for 0.56 nm of its oxide (Zheng et al., IEEE Transactions on Electron Devices, 2022). No measured shift was compared for Zr.", "limits": "There is no silicon channel, gate metal or fixed charge, and the layer was put at the interface by hand. The potentials have no explicit long-range electrostatics. PET-MAD's energies favour large dipoles more than r²SCAN's do, so it probably exaggerates differences between layers. The slab's free faces can set its gap. The melt's height is fixed by an assumed volume for each oxide, which the added thickness mostly repeats.", "note": "This is one small glass. Its step scatters from glass to glass by 0.6 to 1.2 V, depending on the layer, so only the mean of many is a prediction. A state's shares are as the DFT code divides it among the atoms, and another division would give other shares.", "zero_of_the_shifts": "The blank only adds HfO₂ to HfO₂, which should shift nothing, yet its vacuum step lies 0.26 ± 0.05 V from that of the stack with no layer, for an unknown cause. So the zero of these shifts is unsure by about that much, and those from the blank were mostly more negative than the measured ones.", "threshold_shift_of_all_cells_V": {"mean": 0.137, "standard_error": 0.077, "cells": 126, "mean_from_the_stack_with_no_layer": 0.397}, "r2SCAN": {"vacuum_step_hafnia_less_silica_eV": -1.699, "slab_gap_eV": 4.4, "highest_filled_state_shares": {"O": 0.95, "Si": 0.0, "Hf": 0.04, "Zr": 0.0, "Al": 0.0}, "lowest_empty_state_shares": {"O": 0.42, "Si": 0.0, "Hf": 0.44, "Zr": 0.13, "Al": 0.01}, "threshold_shift_V": 0.174, "largest_force_left_eV_per_angstrom": 0.068, "dopants": {"Al": {"effective_coordination_number": 4.49, "oxygen_bond_angstrom": 1.83, "share_of_its_oxygens_on_Si": 0.35, "share_of_its_oxygens_on_Hf": 0.65}, "Zr": {"effective_coordination_number": 5.54, "oxygen_bond_angstrom": 2.103, "share_of_its_oxygens_on_Si": 0.2, "share_of_its_oxygens_on_Hf": 0.7}}, "Si_O_Si_bridges": 43, "oxygens_on_one_Si": 10, "O_O_bonds": 0}, "structure_from_the_learned_potentials": {"cell_angstrom": [10.5, 10.5, 29.0], "elements": "O Si Si O O O Si O O O O Si O Si Si O Si Si O O O Si Si O O O O O O O O O Si O O O Si Si O O O Si O O O O Si O Si O Si O O O O Si O O Si Si O O Si Si O O Si O Si O O O Hf O O Hf O O Hf O O O Hf Hf Hf O O Hf O O Hf O O Hf O O O Hf O O O O O O Hf Hf O O O O O O O O O O O Hf Hf O O O O O O Hf Hf O O Hf O O Hf Hf Hf O O O O Hf O Hf Hf Hf Zr O O O O Zr O O Al O O O Al O Al O O O Al Al Al", "tags": "110111100111101011111011101101111001010000000011000001100111110010010000122122112221122122111222111111122111211212221221112122122211222221111221111111111111111111111", "positions_angstrom": [[1.426, 2.569, 9.912], [1.816, 8.129, 9.586], [0.545, 3.571, 9.001], [0.32, 2.795, 12.425], [10.172, 4.414, 10.063], [5.706, 4.147, 14.955], [4.85, 1.188, 12.066], [4.433, 6.752, 5.414], [5.133, 9.379, 5.91], [9.097, 9.688, 10.978], [4.849, 5.461, 9.648], [8.738, 5.005, 10.581], [8.741, 10.037, 13.746], [8.955, 9.348, 7.051], [5.914, 9.1, 11.993], [5.259, 4.156, 5.47], [0.817, 7.641, 12.356], [8.761, 9.058, 12.438], [1.272, 6.336, 13.185], [5.029, 1.399, 10.465], [3.272, 3.176, 15.076], [8.358, 6.497, 8.304], [2.313, 9.999, 11.735], [4.81, 2.574, 12.905], [3.479, 0.397, 12.353], [4.256, 7.725, 7.852], [8.742, 6.493, 9.875], [8.899, 4.972, 12.168], [6.817, 6.023, 8.228], [6.02, 0.163, 12.565], [9.817, 7.928, 12.856], [7.317, 8.371, 12.287], [5.84, 0.255, 9.616], [9.848, 2.943, 8.027], [9.446, 10.3, 8.265], [1.852, 8.851, 12.794], [4.066, 5.213, 5.848], [0.499, 1.904, 11.117], [5.896, 3.523, 7.88], [5.955, 1.586, 5.955], [10.474, 4.151, 5.738], [6.244, 3.152, 6.335], [1.408, 8.662, 8.088], [2.59, 8.597, 5.847], [10.284, 9.016, 6.125], [8.441, 7.936, 7.625], [4.75, 2.887, 14.498], [9.607, 1.603, 10.349], [6.064, 0.06, 6.569], [7.864, 3.404, 6.148], [1.165, 8.214, 6.555], [2.559, 4.74, 5.401], [1.379, 4.453, 7.904], [7.386, 0.654, 9.61], [1.07, 0.47, 11.516], [1.242, 4.994, 6.352], [0.971, 6.608, 6.384], [2.559, 6.694, 9.457], [8.333, 10.237, 15.304], [8.927, 0.268, 9.766], [5.64, 9.323, 10.393], [7.324, 4.294, 10.036], [9.262, 3.897, 6.812], [3.867, 6.323, 8.641], [2.685, 9.31, 10.301], [5.434, 0.229, 8.068], [4.122, 8.143, 6.253], [0.73, 7.706, 10.726], [6.134, 4.733, 8.942], [9.126, 5.378, 7.454], [7.634, 10.082, 6.412], [3.843, 5.244, 7.447], [3.739, 2.341, 18.204], [5.556, 7.689, 21.783], [5.555, 10.412, 21.589], [9.764, 4.106, 16.31], [9.055, 7.689, 21.781], [7.307, 5.203, 23.544], [10.489, 7.932, 17.402], [7.317, 4.017, 19.534], [9.058, 10.412, 21.59], [0.305, 2.762, 23.594], [9.056, 3.91, 23.171], [8.93, 5.499, 19.44], [7.447, 2.421, 18.364], [3.805, 5.203, 23.544], [9.054, 2.438, 21.781], [2.292, 10.03, 15.827], [3.805, 8.011, 23.596], [7.305, 2.761, 23.599], [9.044, 10.4, 19.526], [0.384, 1.142, 19.899], [2.87, 5.471, 16.992], [9.057, 9.159, 23.173], [0.306, 8.011, 23.596], [0.306, 10.454, 23.546], [7.414, 9.277, 18.945], [2.116, 5.534, 18.996], [0.146, 5.934, 16.547], [3.587, 0.951, 16.768], [7.242, 6.492, 20.033], [7.266, 1.107, 20.004], [10.284, 8.879, 19.259], [0.304, 5.204, 23.544], [2.056, 3.909, 23.171], [6.97, 8.162, 17.192], [3.699, 6.603, 14.842], [9.087, 9.165, 16.377], [7.305, 10.452, 23.546], [4.055, 1.328, 19.832], [5.722, 1.736, 15.193], [9.057, 5.163, 21.587], [3.799, 6.022, 19.891], [2.056, 10.412, 21.589], [5.556, 5.163, 21.588], [5.556, 2.438, 21.784], [5.849, 1.277, 17.834], [5.556, 3.91, 23.171], [7.305, 6.574, 22.07], [4.936, 3.956, 18.045], [9.162, 1.41, 18.188], [0.301, 6.042, 19.9], [2.056, 2.437, 21.781], [9.786, 3.915, 18.452], [3.806, 2.762, 23.597], [3.805, 1.323, 22.072], [5.685, 5.295, 19.487], [7.306, 8.011, 23.598], [2.055, 5.163, 21.588], [2.056, 9.159, 23.172], [5.851, 6.449, 17.832], [3.854, 9.162, 19.761], [0.305, 6.573, 22.07], [5.556, 9.159, 23.173], [0.304, 1.323, 22.071], [2.055, 7.689, 21.78], [3.806, 10.453, 23.547], [0.631, 2.658, 16.69], [7.736, 3.63, 16.761], [1.955, 9.324, 19.512], [1.32, 8.126, 15.72], [7.305, 1.323, 22.072], [3.805, 6.574, 22.07], [5.519, 10.242, 19.385], [4.857, 5.575, 16.262], [5.307, 9.286, 17.576], [1.796, 7.513, 18.497], [8.354, 1.307, 15.59], [8.716, 6.907, 17.89], [1.738, 6.186, 15.157], [4.832, 8.243, 12.779], [4.158, 9.523, 15.199], [1.58, 2.607, 15.13], [6.01, 7.225, 15.521], [6.81, 9.751, 15.692], [0.699, 4.169, 14.642], [4.767, 8.006, 14.482], [1.507, 0.92, 14.766], [7.358, 2.747, 15.243], [2.026, 3.314, 18.782], [1.554, 10.022, 17.696], [8.731, 3.67, 14.516], [9.9, 4.019, 13.218], [0.337, 2.384, 18.535], [5.269, 0.157, 16.269]]}, "structure_after_r2SCAN": {"cell_angstrom": [10.5, 10.5, 29.0], "elements": "O Si Si O O O Si O O O O Si O Si Si O Si Si O O O Si Si O O O O O O O O O Si O O O Si Si O O O Si O O O O Si O Si O Si O O O O Si O O Si Si O O Si Si O O Si O Si O O O Hf O O Hf O O Hf O O O Hf Hf Hf O O Hf O O Hf O O Hf O O O Hf O O O O O O Hf Hf O O O O O O O O O O O Hf Hf O O O O O O Hf Hf O O Hf O O Hf Hf Hf O O O O Hf O Hf Hf Hf Zr O O O O Zr O O Al O O O Al O Al O O O Al Al Al", "tags": "110111100111101011111011101101111001010000000011000001100111110010010000122122112221122122111222111111122111211212221221112122122211222221111221111111111111111111111", "positions_angstrom": [[1.414, 2.566, 9.921], [1.822, 8.12, 9.565], [0.545, 3.571, 9.001], [0.271, 2.716, 12.423], [10.172, 4.42, 10.059], [5.528, 4.056, 14.774], [4.751, 1.151, 11.987], [4.433, 6.752, 5.414], [5.133, 9.379, 5.91], [9.004, 9.691, 10.937], [4.85, 5.463, 9.649], [8.73, 5.015, 10.547], [8.642, 10.082, 13.677], [8.955, 9.348, 7.051], [5.863, 9.065, 11.92], [5.259, 4.156, 5.47], [0.741, 7.632, 12.286], [8.686, 9.071, 12.396], [1.167, 6.286, 13.043], [4.934, 1.341, 10.396], [3.033, 3.125, 14.864], [8.358, 6.497, 8.304], [2.264, 9.957, 11.702], [4.672, 2.586, 12.728], [3.383, 0.391, 12.347], [4.256, 7.725, 7.852], [8.743, 6.507, 9.869], [8.863, 5.007, 12.132], [6.817, 6.023, 8.228], [5.92, 0.132, 12.497], [9.762, 7.962, 12.812], [7.252, 8.351, 12.296], [5.84, 0.248, 9.595], [9.848, 2.943, 8.027], [9.446, 10.3, 8.265], [1.791, 8.822, 12.772], [4.066, 5.213, 5.848], [0.477, 1.861, 11.084], [5.896, 3.523, 7.88], [5.955, 1.586, 5.955], [10.474, 4.151, 5.738], [6.244, 3.152, 6.335], [1.408, 8.662, 8.088], [2.59, 8.597, 5.847], [10.284, 9.016, 6.125], [8.441, 7.936, 7.625], [4.521, 2.829, 14.322], [9.577, 1.613, 10.327], [6.064, 0.06, 6.569], [7.864, 3.404, 6.148], [1.165, 8.214, 6.555], [2.559, 4.74, 5.401], [1.379, 4.453, 7.904], [7.361, 0.73, 9.6], [1.012, 0.397, 11.412], [1.242, 4.994, 6.352], [0.971, 6.608, 6.384], [2.552, 6.678, 9.456], [8.089, 10.227, 15.196], [8.888, 0.287, 9.738], [5.694, 9.288, 10.314], [7.328, 4.292, 10.02], [9.262, 3.897, 6.812], [3.867, 6.323, 8.641], [2.717, 9.269, 10.299], [5.434, 0.229, 8.068], [4.122, 8.143, 6.253], [0.68, 7.749, 10.663], [6.134, 4.733, 8.942], [9.126, 5.378, 7.454], [7.634, 10.082, 6.412], [3.843, 5.244, 7.447], [3.491, 2.262, 17.959], [5.292, 7.602, 21.541], [5.291, 10.325, 21.348], [9.543, 4.05, 16.155], [8.791, 7.601, 21.54], [7.043, 5.115, 23.302], [10.253, 7.861, 17.216], [7.075, 3.928, 19.308], [8.794, 10.325, 21.348], [0.041, 2.675, 23.352], [8.792, 3.822, 22.929], [8.67, 5.414, 19.21], [7.169, 2.339, 18.122], [3.541, 5.116, 23.303], [8.79, 2.351, 21.54], [2.038, 9.938, 15.589], [3.541, 7.924, 23.354], [7.041, 2.674, 23.358], [8.774, 10.321, 19.286], [0.151, 1.046, 19.662], [2.695, 5.418, 16.801], [8.793, 9.072, 22.931], [0.042, 7.924, 23.354], [0.042, 10.366, 23.305], [7.144, 9.193, 18.757], [1.85, 5.478, 18.76], [-0.001, 5.84, 16.468], [3.314, 0.851, 16.553], [6.987, 6.406, 19.799], [7.004, 1.038, 19.764], [10.033, 8.807, 19.064], [0.04, 5.116, 23.303], [1.792, 3.822, 22.929], [6.74, 8.092, 16.983], [3.512, 6.519, 14.649], [8.834, 9.16, 16.269], [7.041, 10.364, 23.305], [3.778, 1.258, 19.595], [5.443, 1.658, 15.017], [8.793, 5.075, 21.345], [3.54, 5.926, 19.655], [1.792, 10.324, 21.348], [5.292, 5.076, 21.346], [5.292, 2.351, 21.542], [5.574, 1.18, 17.61], [5.292, 3.822, 22.929], [7.041, 6.487, 21.829], [4.733, 3.854, 17.818], [8.907, 1.361, 17.99], [0.03, 5.991, 19.665], [1.792, 2.35, 21.54], [9.578, 3.834, 18.254], [3.542, 2.675, 23.355], [3.541, 1.235, 21.831], [5.433, 5.208, 19.254], [7.042, 7.923, 23.356], [1.791, 5.075, 21.346], [1.792, 9.071, 22.93], [5.616, 6.384, 17.628], [3.588, 9.09, 19.537], [0.041, 6.486, 21.828], [5.292, 9.072, 22.931], [0.04, 1.236, 21.83], [1.791, 7.602, 21.538], [3.542, 10.366, 23.306], [0.375, 2.55, 16.461], [7.504, 3.638, 16.583], [1.691, 9.287, 19.29], [1.068, 8.03, 15.537], [7.041, 1.236, 21.831], [3.541, 6.487, 21.828], [5.247, 10.155, 19.152], [4.672, 5.51, 16.06], [5.058, 9.193, 17.356], [1.561, 7.459, 18.302], [8.004, 1.288, 15.527], [8.464, 6.825, 17.641], [1.551, 6.107, 15.023], [4.721, 8.198, 12.601], [3.916, 9.418, 15.006], [1.337, 2.533, 14.9], [5.814, 7.142, 15.314], [6.567, 9.672, 15.477], [0.492, 4.157, 14.526], [4.565, 7.925, 14.289], [1.28, 0.846, 14.547], [7.095, 2.754, 15.067], [1.785, 3.236, 18.533], [1.269, 9.938, 17.452], [8.538, 3.564, 14.346], [9.769, 3.944, 13.124], [0.101, 2.293, 18.306], [5.007, 0.068, 16.057]]}, "run_times": ["melt and quench of 2 cells with the learned potential PET-MAD, 64 runs (165 atoms): 2,112 to 6,407 s each on 4 vCPUs (AMD EPYC, Intel Xeon).", "r²SCAN relaxation, 128 runs (165 atoms): 99 to 1,020 s each on 16 vCPUs (AMD EPYC, Intel Xeon).", "HSE06 single point, 3 runs (165 atoms): 383 to 416 s each on 16 vCPUs (AMD EPYC)."]}